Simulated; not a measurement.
{"formula": "CsRbSn2Sb2", "space_group": "P3m1", "property": "electric field gradients and quadrupole couplings", "method": {"name": "r²SCAN+rVV10", "program": "dft", "known_error": "In our tests on 74 crystals, 83 quadrupole couplings of various elements lay typically 10% from the measured ones, and within 25% four times in five, though small ones can be far off."}, "notes": ["The gradients are for atoms at rest. Vzz is the tensor's principal value of largest size. A coupling is the size of eQVzz/h, for the isotope's tabulated quadrupole moment Q (Stone, IAEA, INDC(NDS)-0833, 2021). A site's number counts its element's sites in the structure's order.", "Spin–orbit coupling is left out, which can move the gradients at and beside Sn and Sb. In our tests it moved some heavy elements' by next to nothing, and Bi's in Bi₂Se₃ by over half.", "The remaining notes are on the crystal's structure and ground state.", "With spin–orbit coupling a gap in r²SCAN+rVV10 is usually too narrow, so it needn't be nearer the real one than the gap without."], "caution": "The crystal's structure or ground state is in some doubt; see the notes after the results.", "structure": {"cell": {"a": 4.442, "c": 13.849}, "sites": [["Cs", "1a", 0, 0, 0], ["Rb", "1b", "1/3", "2/3", 0.5002], ["Sn", "1c", "2/3", "1/3", 0.2127], ["Sn", "1c", "2/3", "1/3", 0.6992], ["Sb", "1a", 0, 0, 0.3134], ["Sb", "1b", "1/3", "2/3", 0.7999]], "relaxed_in": "r²SCAN+rVV10", "starting_structure": "a calculated one from the Open Quantum Materials Database"}, "values": {"sites": {"Cs": {"Vzz_1e21_V_per_m2": -8.75, "asymmetry": 0.0, "isotope": "133Cs", "quadrupole_coupling_size_MHz": 0.726, "highest_NQR_line_MHz": 0.156}, "Rb": {"Vzz_1e21_V_per_m2": -2.62, "asymmetry": 0.0, "isotope": "87Rb", "quadrupole_coupling_size_MHz": 8.45, "highest_NQR_line_MHz": 4.22}, "Sn1": {"Vzz_1e21_V_per_m2": -13.5, "asymmetry": 0.0}, "Sn2": {"Vzz_1e21_V_per_m2": -13.3, "asymmetry": 0.0}, "Sb1": {"Vzz_1e21_V_per_m2": -14.3, "asymmetry": 0.0, "Vzz_axis": "along c", "isotope": "121Sb", "quadrupole_coupling_size_MHz": 188, "highest_NQR_line_MHz": 56.4}, "Sb2": {"Vzz_1e21_V_per_m2": -15.1, "asymmetry": 0.0, "Vzz_axis": "along c", "isotope": "121Sb", "quadrupole_coupling_size_MHz": 198, "highest_NQR_line_MHz": 59.5}}}, "ground_state": {"method": "r²SCAN+rVV10", "program": "dft", "energy_above_hull_meV_per_atom": 0, "magnetic_order": "none"}, "notes_on_the_results": {"notes": ["By Löwdin's projections, Sb1's p orbital along the axis of Vzz holds 1.38 electrons, and the two across it 1.14 each on average; Sb2's p orbital along the axis of Vzz holds 1.28 electrons, and the two across it 1.10 each on average. These counts move charge from anions to cations, so they compare only between sites with like neighbours, and to about 0.03 electron. In our tests such counts followed large changes of a gradient, but not always those of about 10%.", "The remaining notes are on the crystal's structure and ground state.", "In r²SCAN+rVV10, a gap as narrow as this crystal's is often half the real one, or less."]}, "run_times": {"this_property": ["r²SCAN+rVV10 single point with electric field gradients (6 atoms, 225 k-points): 30 s on 4 vCPUs (Intel Xeon).", "r²SCAN+rVV10 single point (6 atoms, 225 k-points): 45 s on 4 vCPUs (Intel Xeon).", "Together these used 5.0 vCPU-minutes."]}}